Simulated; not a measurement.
{"formula": "Ta4Nb4Rh", "space_group": "I4/mmm", "property": "orbital make-up of the electronic states", "method": {"name": "r²SCAN, with Löwdin's projections of the states", "program": "our DFT code", "known_error": "In our tests on 61 crystals, our DFT code and VASP agreed within 0.05 eV on a centre and 1 point on a share nine times in ten, but another choice of orbitals often changes a share by 10 to 60% of itself, and typically moves a centre by 0.1 eV, or by 0.3 for an early metal's d and 0.7 for a metal's p."}, "notes": ["Our DFT code projects the states on free atoms' orbitals, made orthogonal by Löwdin's method, and our own script averages over energy, so counts and shares are approximate.", "A shell's centre is the mean energy of the middle 80% of its filled states, over all its element's atoms, and its marks are the means around their 10% and 90% points. Its count includes its share of the bonds, so a formally empty shell has one too.", "Energies are from the Fermi level, and states are counted down to −12 eV, or −17 for Ta 5d and Nb 4d. A shell may have gaps between its marks, so its centre is a mean and needn't be a level. Weight in a distant band can pull a mark far out, and the centre too.", "Densities of states are of both spins, and are converged to about 5%, except beside narrow peaks and in dips. Those at the Fermi level are averaged over about 0.1 eV, so beside a steep edge they take in its tail.", "The rest of the states lies in shells that aren't named, such as most elements' outer s, or in no orbital, as between the atoms. Most metals' empty p shells aren't projected on, so their neighbours' counts and shares take in part of that weight.", "These states are calculated without spin–orbit coupling, which would split Ta 5d."], "values": {"filled_shells": {"Ta 5d": {"electrons_per_atom": 3.9, "centre_eV": -2.06, "lower_mark_eV": -4.1, "upper_mark_eV": -0.5}, "Nb 4d": {"electrons_per_atom": 4.3, "centre_eV": -1.72, "lower_mark_eV": -3.7, "upper_mark_eV": -0.4}, "Rh 4d": {"electrons_per_atom": 8.2, "centre_eV": -3.35, "lower_mark_eV": -4.6, "upper_mark_eV": -1.4}}, "states_at_the_fermi_level_per_eV_per_atom": 0.85, "mean_states_per_eV_per_atom_in_ranges_from_the_fermi_level": {"−1.5 to 0 eV": 1.24, "−0.3 to 0 eV": 0.95, "0 to 0.3 eV": 0.71, "0 to 1.5 eV": 0.67}, "shares_at_the_fermi_level_percent": {"Nb 4d": 45, "Ta 5d": 36, "Rh 4d": 4, "the rest": 16}, "states_at_the_fermi_level_per_eV_per_atom_of_its_element": {"Ta 5d": 0.69, "Nb 4d": 0.85, "Rh 4d": 0.27}}, "structure": {"cell": {"a": 9.745, "c": 3.298}, "sites": [["Ta", "8h", 0.336, 0.336, 0], ["Nb", "8i", 0.3312, 0, 0], ["Rh", "2a", 0, 0, 0]], "relaxed_in": "r²SCAN", "starting_structure": "a calculated one from the Alexandria database"}, "ground_state": {"method": "r²SCAN", "program": "our DFT code", "energy_above_hull_meV_per_atom": 0, "magnetic_order": "none"}, "notes_on_the_results": {"notes": ["Within 1.5 eV of the Fermi level the density of states, per eV and atom and averaged over about 0.1 eV, is highest (1.54) at the lower end of that range. Within 1.5 eV of the Fermi level it is lowest (0.44) at +0.50 eV."]}, "run_times": {"this_property": ["Our DFT code, r²SCAN single point with density of states (9 atoms, 11×11×11 k-mesh, 21×21×21 k-mesh for the density of states): 42 s on 16 vCPUs (AMD EPYC)."]}}